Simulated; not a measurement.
{"formula": "MgTiRh", "space_group": "P4/nmm", "property": "orbital make-up of the electronic states", "method": {"name": "r²SCAN, with Löwdin's projections of the states", "program": "our DFT code", "known_error": "In our tests on 61 crystals, our DFT code and VASP agreed within 0.05 eV on a centre and 1 point on a share nine times in ten, but another choice of orbitals often changes a share by 10 to 60% of itself, and typically moves a centre by 0.1 eV, or by 0.3 for an early metal's d and 0.7 for a metal's p."}, "notes": ["Our DFT code projects the states on free atoms' orbitals, made orthogonal by Löwdin's method, and our own script averages over energy, so counts and shares are approximate.", "A shell's centre is the mean energy of the middle 80% of its filled states, over all its element's atoms, and its marks are the means around their 10% and 90% points. Its count includes its share of the bonds, so a formally empty shell has one too.", "Energies are from the Fermi level, and states are counted down to −12 eV, or −17 for Ti 3d. A shell may have gaps between its marks, so its centre is a mean and needn't be a level. Weight in a distant band can pull a mark far out, and the centre too.", "Densities of states are of both spins, and are converged to about 5%, except beside narrow peaks and in dips. Those at the Fermi level are averaged over about 0.1 eV, so beside a steep edge they take in its tail.", "The rest of the states lies in shells that aren't named, such as most elements' outer s, or in no orbital, as between the atoms. Most metals' empty p shells aren't projected on, so their neighbours' counts and shares take in part of that weight."], "values": {"filled_shells": {"Ti 3d": {"electrons_per_atom": 2.9, "centre_eV": -1.68, "lower_mark_eV": -3.9, "upper_mark_eV": -0.2}, "Rh 4d": {"electrons_per_atom": 8.5, "centre_eV": -2.93, "lower_mark_eV": -4.2, "upper_mark_eV": -1.6}}, "states_at_the_fermi_level_per_eV_per_atom": 0.5, "mean_states_per_eV_per_atom_in_ranges_from_the_fermi_level": {"−1.5 to 0 eV": 0.65, "−0.3 to 0 eV": 0.74, "0 to 0.3 eV": 0.39, "0 to 1.5 eV": 0.53}, "shares_at_the_fermi_level_percent": {"Ti 3d": 60, "Rh 4d": 15, "the rest": 26}, "states_at_the_fermi_level_per_eV_per_atom_of_its_element": {"Ti 3d": 0.9, "Rh 4d": 0.22}}, "structure": {"origin_choice": 2, "cell": {"a": 3.098, "c": 10.151}, "sites": [["Mg", "2c", 0.25, 0.25, 0.1096], ["Ti", "2c", 0.25, 0.25, 0.4112], ["Rh", "2c", 0.25, 0.25, 0.7247]], "relaxed_in": "r²SCAN", "starting_structure": "a calculated one from the Open Quantum Materials Database"}, "ground_state": {"method": "r²SCAN", "program": "our DFT code", "energy_above_hull_meV_per_atom": 0, "magnetic_order": "none"}, "notes_on_the_results": {"notes": ["Within 1.5 eV of the Fermi level the density of states, per eV and atom and averaged over about 0.1 eV, is highest (1.31) at −0.35 eV. It stays above half of that from −0.68 to −0.12 eV. Within 1.5 eV of the Fermi level it is lowest (0.30) at +0.35 eV."]}, "run_times": {"this_property": ["Our DFT code, r²SCAN single point with density of states (6 atoms, 484 k-points, 3,087-point k-mesh for the density of states): 27 s on 4 vCPUs (AMD EPYC)."]}}